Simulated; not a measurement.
{"material": "amorphous SiO₂/largely crystalline HfO₂ with an oxide layer of 50% Yb and 50% Zr, at 3.6×10¹⁴ cations/cm²", "family": "thinner and thicker dipole layers between amorphous silica and largely crystalline hafnia", "design": {"dopant": "Zr", "codopant": "Yb", "share": 50, "cations": 4}, "added_cations_1e14_per_cm2": {"Yb": 1.81, "Zr": 1.81}, "method": "Learned potentials made this structure. NEP89 quenched the two films, and PET-MAD relaxed them, and then, with every mass set to 25 u, melted the middle of the stack at 5000 K, held it at 3200 K for 4.5 ps, cooled it to 1400 K in 9 ps and then to 100 K, and relaxed it. r²SCAN in VASP at 420 eV (PAW, Γ point, dipole correction) then relaxed it for up to 12 steps, towards 0.12 eV/Å. Atoms tagged 0 stayed where the potentials put them, and those tagged 2 moved as one body. A threshold shift is the vacuum step of a blank, which is the same stack with a layer of HfO₂, less this stack's. The learned potential is poor for open 4f shells, so it melted Lu in place of Yb, and only the DFT relaxation tells the two apart. There Yb is trivalent, with its 4f electrons held in the core, so their levels are left out of the gap. Our DFT code has no PAW file of Eu, Gd or Yb with 4f in the core, so VASP calculated these cells. The undoped ones are our DFT code's. The blank's layer has as many cations as this one. What HSE06 adds to the blank is taken from a blank with eight. No cell was tested for whether bonds still join the silica to the hafnia.", "check_against_measurements": "At this dose the method failed its check. With La, Al and Y, mean shifts from the blank were 0.165 V off, where predicting no shift gives 0.166, though the three came out in the measured order. From the stack with no layer, which wasn't the check's zero, they were 0.05 V off. The measured values were interpolated or scaled from other doses, and the other elements and quantities are unchecked at this one. No measured shift was compared for Yb. No measured shift was compared for Zr.", "limits": "There is no silicon channel, gate metal or fixed charge, and the layer was put at the interface by hand. The potentials have no explicit long-range electrostatics. PET-MAD's energies favour large dipoles more than r²SCAN's do, so it probably exaggerates differences between layers. The slab's free faces can set its gap. The melt's height is fixed by an assumed volume for each oxide, which the added thickness mostly repeats.", "note": "This is one small glass. Its step scatters from glass to glass by 0.6 to 1.2 V, depending on the layer, so only the mean of many is a prediction. A state's shares are of its weight inside VASP's PAW spheres, and another division would give other shares.", "zero_of_the_shifts": "The blank only adds HfO₂ to HfO₂, which should shift nothing, yet its vacuum step lies 0.21 ± 0.05 V from that of the stack with no layer, for an unknown cause. So the zero of these shifts is unsure by about that much, and those from the blank were mostly more negative than the measured ones. This layer's mean shift is negative from the blank and positive from the stack with no layer, so the calculation doesn't show which way it moves a threshold.", "threshold_shift_of_all_cells_V": {"mean": -0.121, "standard_error": 0.069, "cells": 128, "mean_from_the_stack_with_no_layer": 0.092}, "r2SCAN": {"vacuum_step_hafnia_less_silica_eV": -1.206, "slab_gap_eV": 4.445, "highest_filled_state_shares": {"Si": 0.0, "O": 0.92, "Hf": 0.05, "Zr": 0.01, "Yb": 0.02}, "lowest_empty_state_shares": {"Si": 0.0, "O": 0.14, "Hf": 0.85, "Zr": 0.0, "Yb": 0.0}, "threshold_shift_V": -0.958, "largest_force_left_eV_per_angstrom": 0.106, "dopants": {"Yb": {"effective_coordination_number": 3.76, "oxygen_bond_angstrom": 2.138, "share_of_its_oxygens_on_Si": 0.38, "share_of_its_oxygens_on_Hf": 0.5}, "Zr": {"effective_coordination_number": 4.45, "oxygen_bond_angstrom": 2.049, "share_of_its_oxygens_on_Si": 0.33, "share_of_its_oxygens_on_Hf": 0.44}}, "Si_O_Si_bridges": 43, "oxygens_on_one_Si": 10, "O_O_bonds": 0}, "structure_from_the_learned_potentials": {"cell_angstrom": [10.5, 10.5, 28.0], "elements": "Si Si O O Si O Si O O O O O Si O O O Si O O O O Si O O Si O O O O O Si O O O O O O Si O O Si O O O Si O O O O O O Si O Si O O O Si O Si Si O Si Si Si Si Si O Si O Si O O O O Hf O Hf O O Hf O O Hf Hf Hf O Hf Hf O Hf O O O O O O O O Hf Hf O O O Hf Hf O Hf O O O O O Hf O O Hf Hf O O O Hf O O O O O Hf O O O Hf Hf O O O O Hf Hf Hf O O O O O Zr O O O O O Yb O Yb Zr", "tags": "11101100101010010100111100111001100011101110011100100000011110100000011022212222111112112111122221212221221222112112221111211121112221221121212111111111111", "positions_angstrom": [[3.547, 8.532, 15.525], [9.423, 6.834, 14.214], [9.835, 7.422, 10.032], [8.092, 8.083, 7.841], [0.074, 2.301, 9.02], [9.459, 9.561, 11.163], [3.524, 4.917, 7.866], [3.116, 3.634, 6.922], [1.566, 9.524, 10.099], [4.098, 6.416, 5.374], [0.868, 3.379, 12.825], [0.769, 2.7, 5.945], [0.245, 10.368, 10.568], [2.774, 8.664, 6.344], [2.64, 6.227, 7.507], [7.416, 1.888, 9.977], [5.498, 5.743, 6.007], [0.185, 3.062, 10.431], [1.29, 6.825, 5.419], [4.812, 10.078, 5.938], [3.639, 7.877, 10.122], [1.205, 2.462, 11.562], [4.496, 5.546, 16.933], [3.908, 0.118, 10.796], [6.309, 0.128, 6.133], [5.06, 5.32, 7.513], [7.784, 7.012, 11.281], [3.968, 5.727, 11.944], [3.468, 5.055, 9.495], [6.863, 2.955, 7.576], [2.055, 2.389, 6.902], [4.978, 1.93, 9.143], [0.771, 0.885, 11.762], [10.346, 6.828, 7.76], [1.585, 2.335, 8.46], [8.13, 5.674, 8.854], [3.222, 2.244, 13.684], [6.923, 2.728, 11.303], [5.244, 2.571, 11.537], [6.619, 6.899, 5.951], [10.375, 3.927, 14.01], [7.193, 4.324, 11.04], [7.949, 7.14, 14.775], [3.594, 10.123, 8.374], [2.75, 7.057, 6.114], [9.703, 7.854, 12.912], [5.714, 6.285, 9.996], [10.184, 0.75, 9.313], [6.418, 1.572, 5.373], [9.166, 7.465, 5.519], [7.485, 2.052, 12.605], [3.431, 10.082, 6.767], [10.021, 4.987, 6.008], [7.791, 7.989, 6.233], [2.642, 0.963, 6.403], [6.151, 4.342, 5.399], [6.517, 0.387, 7.718], [4.134, 6.27, 10.447], [5.508, 3.844, 14.735], [3.195, 9.441, 9.844], [4.161, 1.724, 10.549], [9.66, 3.036, 7.929], [7.204, 5.785, 10.285], [9.029, 7.041, 8.68], [10.364, 6.546, 6.149], [6.956, 3.012, 5.943], [6.589, 1.735, 8.603], [8.534, 3.008, 5.546], [9.867, 3.431, 6.354], [9.123, 3.023, 14.43], [9.138, 7.956, 11.389], [7.341, 9.453, 5.68], [6.039, 7.39, 22.62], [8.431, 9.139, 20.613], [3.231, 0.39, 22.568], [5.63, 3.929, 16.69], [5.71, 2.14, 20.809], [9.848, 0.386, 21.098], [6.038, 0.391, 22.621], [3.182, 9.141, 20.611], [0.48, 7.225, 17.353], [1.398, 0.577, 15.664], [10.1, 9.278, 17.013], [3.235, 1.99, 18.545], [0.213, 3.961, 17.123], [7.182, 9.139, 22.198], [1.805, 7.568, 18.878], [8.152, 2.181, 18.495], [4.597, 7.39, 21.094], [1.499, 2.56, 17.818], [3.129, 9.012, 18.501], [2.769, 2.507, 10.995], [9.617, 7.456, 18.932], [5.71, 5.639, 20.808], [3.181, 2.141, 20.611], [0.789, 0.387, 22.624], [3.181, 5.643, 20.612], [5.602, 0.638, 14.943], [8.479, 3.891, 22.572], [8.125, 5.538, 18.443], [1.934, 5.637, 22.199], [6.038, 3.891, 22.622], [0.459, 9.139, 20.811], [7.014, 9.239, 16.679], [7.184, 5.639, 22.199], [1.934, 2.138, 22.199], [7.21, 7.346, 18.187], [7.183, 2.139, 22.199], [0.789, 3.888, 22.627], [3.229, 3.89, 22.567], [2.418, 7.931, 16.544], [4.418, 7.475, 18.962], [8.431, 2.141, 20.614], [6.532, 7.24, 16.154], [4.825, 7.64, 15.186], [3.231, 7.39, 22.57], [9.846, 7.388, 21.099], [4.598, 3.891, 21.094], [9.594, 5.697, 17.036], [1.551, 5.388, 17.649], [6.971, 2.061, 16.63], [3.307, 5.804, 18.476], [0.459, 5.638, 20.812], [7.161, 0.373, 18.607], [4.072, 3.856, 18.912], [9.541, 3.896, 18.962], [0.458, 2.138, 20.814], [5.809, 0.356, 17.046], [4.226, 2.004, 16.765], [4.084, 9.679, 16.657], [0.79, 7.388, 22.624], [1.935, 9.137, 22.198], [9.846, 3.888, 21.1], [1.979, 0.201, 18.577], [8.48, 7.39, 22.573], [8.48, 0.388, 22.571], [4.509, 0.348, 18.906], [8.348, 9.137, 18.379], [4.598, 0.391, 21.096], [0.428, 0.713, 17.432], [5.709, 9.141, 20.808], [9.562, 2.181, 17.017], [8.431, 5.642, 20.614], [6.942, 3.815, 18.574], [9.752, 5.383, 13.609], [3.526, 0.904, 14.948], [0.07, 7.448, 15.207], [0.848, 4.092, 15.272], [7.081, 5.329, 16.603], [2.899, 9.42, 14.336], [9.607, 0.406, 18.998], [0.22, 9.581, 14.683], [8.945, 0.14, 14.596], [4.283, 3.946, 13.088], [7.725, 1.615, 14.564]]}, "structure_after_r2SCAN": {"cell_angstrom": [10.5, 10.5, 28.0], "elements": "Si Si O O Si O Si O O O O O Si O O O Si O O O O Si O O Si O O O O O Si O O O O O O Si O O Si O O O Si O O O O O O Si O Si O O O Si O Si Si O Si Si Si Si Si O Si O Si O O O O Hf O Hf O O Hf O O Hf Hf Hf O Hf Hf O Hf O O O O O O O O Hf Hf O O O Hf Hf O Hf O O O O O Hf O O Hf Hf O O O Hf O O O O O Hf O O O Hf Hf O O O O Hf Hf Hf O O O O O Zr O O O O O Yb O Yb Zr", "tags": "11101100101010010100111100111001100011101110011100100000011110100000011022212222111112112111122221212221221222112112221111211121112221221121212111111111111", "positions_angstrom": [[4.063, 8.569, 15.428], [9.774, 6.831, 14.206], [9.87, 7.412, 10.01], [8.092, 8.083, 7.841], [0.077, 2.304, 9.025], [9.51, 9.54, 11.171], [3.524, 4.917, 7.866], [3.116, 3.634, 6.922], [1.622, 9.537, 10.14], [4.098, 6.416, 5.374], [1.14, 3.395, 12.772], [0.769, 2.7, 5.945], [0.285, 10.37, 10.584], [2.774, 8.664, 6.344], [2.64, 6.227, 7.507], [7.475, 1.879, 9.938], [5.498, 5.743, 6.007], [0.23, 3.069, 10.434], [1.29, 6.825, 5.419], [4.812, 10.078, 5.938], [3.677, 7.871, 10.124], [1.308, 2.454, 11.508], [5.202, 5.713, 16.942], [4.021, 0.082, 10.796], [6.309, 0.128, 6.133], [5.06, 5.32, 7.513], [7.861, 6.988, 11.309], [4.077, 5.72, 11.943], [3.498, 5.064, 9.496], [6.863, 2.955, 7.576], [2.055, 2.389, 6.902], [5.01, 1.936, 9.145], [0.822, 0.897, 11.763], [10.346, 6.828, 7.76], [1.585, 2.335, 8.46], [8.13, 5.674, 8.854], [3.584, 2.269, 13.654], [7.023, 2.714, 11.273], [5.356, 2.53, 11.538], [6.619, 6.899, 5.951], [10.688, 3.906, 13.991], [7.213, 4.327, 11.046], [8.337, 7.134, 14.845], [3.594, 10.123, 8.374], [2.75, 7.057, 6.114], [9.921, 7.79, 12.85], [5.76, 6.307, 9.993], [10.209, 0.748, 9.331], [6.418, 1.572, 5.373], [9.166, 7.465, 5.519], [7.672, 2.071, 12.546], [3.431, 10.082, 6.767], [10.021, 4.987, 6.008], [7.791, 7.989, 6.233], [2.642, 0.963, 6.403], [6.151, 4.342, 5.399], [6.517, 0.387, 7.718], [4.182, 6.273, 10.442], [5.846, 3.882, 14.78], [3.246, 9.439, 9.856], [4.248, 1.694, 10.568], [9.66, 3.036, 7.929], [7.239, 5.791, 10.298], [9.029, 7.041, 8.68], [10.364, 6.546, 6.149], [6.956, 3.012, 5.943], [6.589, 1.735, 8.603], [8.534, 3.008, 5.546], [9.867, 3.431, 6.354], [9.449, 2.978, 14.357], [9.226, 7.928, 11.396], [7.341, 9.453, 5.68], [6.608, 7.414, 22.511], [9.001, 9.163, 20.504], [3.801, 0.413, 22.459], [6.146, 3.923, 16.716], [6.279, 2.164, 20.7], [10.418, 0.41, 20.989], [6.608, 0.414, 22.512], [3.751, 9.165, 20.502], [1.014, 7.233, 17.241], [1.853, 0.548, 15.586], [10.567, 9.322, 16.908], [3.763, 1.991, 18.461], [0.779, 3.978, 17.09], [7.752, 9.163, 22.089], [2.381, 7.535, 18.754], [8.698, 2.172, 18.408], [5.166, 7.414, 20.985], [2.029, 2.562, 17.767], [3.651, 9.028, 18.413], [2.844, 2.444, 10.92], [10.204, 7.517, 18.833], [6.279, 5.663, 20.699], [3.75, 2.165, 20.502], [1.359, 0.41, 22.515], [3.75, 5.667, 20.502], [6.077, 0.653, 14.896], [9.049, 3.914, 22.463], [8.68, 5.507, 18.369], [2.504, 5.661, 22.09], [6.608, 3.915, 22.513], [1.029, 9.162, 20.702], [7.426, 9.177, 16.695], [7.753, 5.663, 22.09], [2.504, 2.161, 22.09], [7.773, 7.302, 18.171], [7.753, 2.162, 22.09], [1.358, 3.912, 22.518], [3.799, 3.913, 22.458], [2.88, 8.005, 16.411], [4.965, 7.527, 18.868], [9.0, 2.165, 20.505], [6.916, 7.148, 16.222], [5.312, 7.639, 15.106], [3.8, 7.414, 22.461], [10.416, 7.411, 20.99], [5.167, 3.914, 20.985], [10.162, 5.704, 16.992], [2.164, 5.412, 17.446], [7.449, 2.084, 16.589], [3.856, 5.849, 18.389], [1.028, 5.661, 20.703], [7.716, 0.381, 18.515], [4.636, 3.878, 18.74], [10.106, 3.909, 18.88], [1.028, 2.162, 20.705], [6.318, 0.345, 16.999], [4.725, 1.991, 16.704], [4.592, 9.689, 16.595], [1.36, 7.411, 22.514], [2.505, 9.16, 22.089], [10.416, 3.911, 20.99], [2.532, 0.213, 18.474], [9.049, 7.414, 22.464], [9.05, 0.412, 22.462], [5.06, 0.372, 18.823], [8.87, 9.128, 18.29], [5.168, 0.415, 20.987], [0.96, 0.745, 17.373], [6.278, 9.164, 20.699], [10.103, 2.202, 16.948], [9.0, 5.666, 20.505], [7.5, 3.802, 18.56], [10.082, 5.369, 13.636], [3.973, 0.929, 14.905], [0.489, 7.462, 15.112], [1.228, 4.023, 15.206], [7.645, 5.257, 16.564], [3.501, 9.494, 14.23], [10.153, 0.424, 18.91], [0.555, 9.612, 14.665], [9.265, 0.096, 14.504], [4.573, 4.014, 13.149], [8.041, 1.58, 14.471]]}, "run_times": ["melt and quench of 2 cells with the learned potential PET-MAD, 64 runs (155 atoms): 2,494 to 3,785 s each on 4 vCPUs (AMD EPYC, Intel Xeon).", "r²SCAN relaxation in VASP, 128 runs (155 atoms): 905 to 5,719 s each on 16 vCPUs (AMD EPYC, Intel Xeon).", "HSE06 single point in VASP, 4 runs (155 atoms): 1,157 to 1,692 s each on 16 vCPUs (AMD EPYC, Intel Xeon)."]}